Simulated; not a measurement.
{"formula": "TbSF", "space_group": "P4/nmm", "property": "point defect", "of": {"defect": "interstitial H"}, "method": {"name": "DD-RSH-CAM supercell at one k-point, with the atoms held where r²SCAN left them after a search in PBEsol, and corrected for its size", "program": "VASP 6.6.1, with our DFT code for the band gap and the permittivities, and pydefect 0.10.1 for the correction", "known_error": "Hydrogen's levels were 0.13 eV from measured ones on average in eight semiconductors."}, "notes": ["Charges from +1 to −1 were calculated, in a supercell of 48 atoms whose images lie 10.2 Å apart. There, at one mean-value k-point, away from Γ, VASP relaxed eleven defect structures with PBEsol, and then, with r²SCAN, the best at each charge that the defect held. A relaxation stops, often at its first step in the second functional, once it is predicted to gain under 4 meV more in the first or 8 meV in the second, and that gain is counted. One that runs out of steps may have up to 50 meV left. The size correction (after Kumagai and Oba) uses a static permittivity of 13.9 to 15.7 by axis.", "Only its likeliest places were calculated, so a lower one may have been missed. Only the nearest neighbours are listed, so longer bonds may be left out.", "A shallow level's depth isn't the hybrid's own, since the model takes its mass and permittivity from the study in r²SCAN. In our tests on seven alkali halides, DD-RSH-CAM's gap was within 0.45 eV of the measured one in five, and 0.8 and 1.3 eV too wide in the two fluorides. So this gap may be too wide, and levels may lie nearer one edge or both than is given.", "The remaining notes are on the crystal's structure and ground state.", "Tb is calculated as trivalent, with its 4f electrons held in the core, so their moment and levels are left out. Its PAW file is pslibrary's, regenerated with an added f projector that was set by agreement with VASP.", "Tb's filled 4f level can really lie above the anions' bands, and narrow the gap greatly.", "The gap in r²SCAN is typically 20 to 30% too narrow, by our tests."], "caution": "Some of these results are doubtful; see the notes after them.", "values": {"host_band_gap_eV": 2.64, "stable_charges": [1, 0], "transition_levels": [{"charges": "+1/0", "above_valence_band_eV": 2.61, "below_conduction_band_eV": 0.02, "kind": "shallow donor"}]}, "structure": {"origin_choice": 2, "cell": {"a": 3.791, "c": 6.813}, "sites": [["Tb", "2c", 0.25, 0.25, 0.2265], ["S", "2c", 0.25, 0.25, 0.6459], ["F", "2a", 0.75, 0.25, 0]], "relaxed_in": "r²SCAN", "starting_structure": "a measured one from the Crystallography Open Database"}, "ground_state": {"method": "r²SCAN", "program": "our DFT code", "energy_above_hull_meV_per_atom": 0, "magnetic_order_without_4f_moments": "none"}, "notes_on_the_results": {"notes": ["VASP then ran DD-RSH-CAM on four of the defect's structures and on the perfect cell, with the atoms held. Those are the states that were stable in r²SCAN or might become so, and the hybrid hasn't tested any other charge. The valence-band top is the perfect cell's highest level, moved by r²SCAN's step from its k-point to the true top, and the gap of 2.6 eV is DD-RSH-CAM's by our DFT code. The 4f electrons of Tb are held in the core, so any band edge, level or trapping that they would bring is left out. DD-RSH-CAM's share of exact exchange falls from 100% at short range to 19% at long range, which is the inverse of the crystal's electronic permittivity, and is half way between at 0.3 Å.", "As the Fermi level rises through the gap, the defect's charge goes from +1 to 0. (+1/0) is shallow: no deeper state of its electron was found, and a hydrogen-like model with a calculated band mass of 0.39 free-electron masses binds it by roughly 0.023 eV. No negative state was found to be stable in the gap (though the crossing (+1/−1) lies only 0.05 eV inside the conduction band).", "Counting from the valence-band top, the study from r²SCAN's energies, in HSE06's gap of 2.2 eV, has (+1/0) shallow, about 0.023 eV from the conduction-band bottom by a hydrogen-like model.", "At a charge of +1, it has 2 S at 1.58 to 1.64 Å.", "These further numbers aren't settled. Another state at a charge of 0 isn't counted, since some of the charge is in a band. If it is counted, then by DD-RSH-CAM's own states, at +1, 0 and −1, (+1/0) lies 0.37 eV inside the conduction band. The energy of so spread an electron depends on the cell. At its one k-point, the perfect crystal's lowest empty level lies 0.85 eV above the conduction-band bottom, and the electron gains up to 0.36 eV by exchange with itself."]}, "run_times": {"this_property": ["Our DFT code, r²SCAN DFPT permittivity and Born charges with their ground state (6 atoms, 150 k-points, 600-point k-mesh for the field's response in a reduced basis, 1,568-point k-mesh for the sum of the electric susceptibility): 73 s on 4 vCPUs (AMD EPYC).", "Our DFT code, RPA@r²SCAN dielectric matrix at one q-point with its ground state (6 atoms, 4 k-points, 879 empty bands, 150 eV screening cutoff): 7 s on 4 vCPUs (AMD EPYC).", "Our DFT code, DD-RSH-CAM single point (6 atoms, 108 k-points): 20 s on 16 vCPUs (Intel Xeon).", "Our DFT code, r²SCAN single point (6 atoms, 100 k-points): 4 s on 4 vCPUs (AMD EPYC).", "Our DFT code, HSE06 single point (6 atoms, 108 k-points): 9 s on 16 vCPUs (AMD EPYC).", "Our DFT code, r²SCAN single point with band energies (6 atoms, 216 k-points, bands at 4 k-points): 4 s on 4 vCPUs (AMD EPYC).", "Our DFT code, r²SCAN DFPT Γ-point phonons, permittivity and Born charges with their ground state (6 atoms, 150 k-points, 600-point k-mesh for the field's response in a reduced basis, 1,568-point k-mesh for the sum of the electric susceptibility): 98 s on 4 vCPUs (AMD EPYC).", "pydefect, finite-size charge corrections, 13 runs: 2 to 3 s each on 4 vCPUs, summing to 30 s.", "Its runs, timed or not, include those on the perfect crystal, and the semilocal search for the defect's structures."]}}